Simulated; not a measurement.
{"formula": "C30H26N12S2", "space_group": "P-1", "property": "spin–orbit splittings at the band edges", "method": {"name": "r²SCAN with spin–orbit coupling", "program": "dft", "known_error": "In our tests on 11 semiconductors with no atom heavier than tellurium, r²SCAN's split-off energies were typically 5% under the measured ones (in Carrier and Wei, arXiv:cond-mat/0403409), while its gaps are usually too narrow, and its spin splittings have had only one test against measurement (Sakano et al., arXiv:1205.3005)."}, "notes": ["The bands, and so the gap, were made self-consistent with spin–orbit coupling, with no atom moved.", "The crystal has an inversion, which with time reversal keeps every level twofold, so no band's spins are split.", "Coordinates of k are in the reciprocal axes of the conventional cell."], "caution": "The crystal's structure or ground state is in some doubt; see the notes after the results.", "values": {"r²SCAN_gap_without_the_coupling_eV": 0.53, "r²SCAN_gap_with_the_coupling_eV": 0.53, "valence_top_at": "near k = (0, 0.5, 0.42)", "conduction_bottom_at": "near k = (0.17, −0.17, 0.17)", "valence_spin_splitting_meV": 0, "valence_spin_splitting_coefficient_α_eV_Å": 0, "conduction_spin_splitting_meV": 0, "conduction_spin_splitting_coefficient_α_eV_Å": 0}, "structure": {"cell": {"a": 5.96, "b": 8.242, "c": 15.167, "alpha": 87.19, "beta": 80.35, "gamma": 73.19}, "sites": [["C", "2i", -0.0017, 0.2485, 0.28], ["C", "2i", 0.0108, 0.9728, 0.2259], ["C", "2i", 0.0843, 0.1302, 0.5092], ["C", "2i", 0.1017, 0.3949, 0.2764], ["C", "2i", 0.1119, 0.1072, 0.2241], ["C", "2i", 0.1326, 0.8809, 0.4406], ["C", "2i", 0.1751, 0.2698, 0.5186], ["C", "2i", 0.1967, 0.024, 0.7165], ["C", "2i", 0.1987, 0.2222, 0.9466], ["C", "2i", 0.2113, 0.7498, 0.6625], ["C", "2i", 0.2201, 0.4198, 0.1817], ["C", "2i", 0.2741, 0.7537, 0.3776], ["C", "2i", 0.3074, 0.8849, 0.6601], ["C", "2i", 0.336, 0.1015, 0.1651], ["C", "2i", 0.4131, 0.2597, 0.1475], ["H", "2i", 0.0383, 0.4908, 0.6994], ["H", "2i", 0.0967, 0.8674, 0.1805], ["H", "2i", 0.0862, 0.4518, 0.1376], ["H", "2i", 0.2171, 0.4658, 0.9471], ["H", "2i", 0.2336, 0.3723, 0.3216], ["H", "2i", 0.2759, 0.1272, 0.7167], ["H", "2i", 0.2512, 0.9674, 0.9357], ["H", "2i", 0.301, 0.6397, 0.6203], ["H", "2i", 0.2961, 0.5257, 0.1799], ["H", "2i", 0.4714, 0.882, 0.6161], ["H", "2i", 0.4676, 0.3134, 0.89], ["H", "2i", 0.4283, 0.7546, 0.8215], ["H", "2i", 0.469, 0.2703, 0.0754], ["N", "2i", 0.2143, 0.0115, 0.4502], ["N", "2i", 0.25, 0.3826, 0.5248], ["N", "2i", 0.2999, 0.3455, 0.924], ["N", "2i", 0.328, 0.0634, 0.919], ["N", "2i", 0.3929, 0.652, 0.3268], ["N", "2i", 0.4592, 0.9541, 0.1336], ["S", "2i", 0.0775, 0.7443, 0.9941]], "relaxed_in": "r²SCAN+rVV10", "starting_structure": "a measured one from the Crystallography Open Database"}, "ground_state": {"method": "r²SCAN+rVV10", "program": "dft", "energy_above_hull_meV_per_atom": 260, "magnetic_order": "none"}, "notes_on_the_results": {"notes": ["Without the coupling, neither edge is a threefold level that lies clear of the other bands, so no split-off energy is given.", "The remaining notes are on the crystal's structure and ground state.", "In our tests on crystals of molecules, so narrow a gap in r²SCAN+rVV10 was typically 25 to 40% narrower than HSE06's, which may itself be too narrow."]}, "run_times": {"this_property": ["r²SCAN single point, 2 runs (70 atoms): 13 s (16 k-points) and 42 s (72 k-points) on 16 vCPUs (Intel Xeon).", "r²SCAN single point with band energies, 2 runs (70 atoms, 40 k-points): 53 s (bands at 54 k-points) and 59 s (bands at 153 k-points) on 16 vCPUs (Intel Xeon).", "r²SCAN+SOC single point with band energies (70 atoms, 24 k-points, with a search for the band edges over many further k-points): 54 s on 16 vCPUs (Intel Xeon).", "Together these used 59 vCPU-minutes."]}}